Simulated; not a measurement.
{"subject": "Diffusion of Cl along the coincidence interface of Cu(111) with Ti-terminated TiN(111)", "series": ["Solutes and the host's own atoms diffusing along the coincidence interface of Cu(111) with Ti-terminated TiN(111), in which the moving element changes", "Diffusion of Cl along interfaces of Cu (fcc), in which the liner or cap changes"], "method": "Plane-wave PAW r²SCAN, at a cutoff of 510 eV, with no spin–orbit coupling, zero-point energy, tunnelling or entropy. The periodic cell has 147 sites and one defect, 8.8 Å from its images. Its size is fixed, as are the atoms at its second interface, 14.7 Å away through the Cu and 9.6 Å on the other side. The perfect crystal's cell has 108 sites, and meshes that are about as dense. A learned potential proposed the defect's forms and the hops between them, some of several atoms at once, from 4.5 Å into the Cu, where heights are negative, to 1.0 Å beyond the interface. The guest wasn't tried on the sites of the TiN or inside that, where it may lie lower. An optimiser of ours then relaxed on r²SCAN's forces the forms that might be lowest, and the forms and saddles of the lowest routes, aiming at 0.03 eV/Å, on 6 k-points and with a Gaussian smearing of 0.25 eV. Those runs had no spin. It passed by those of the host's hops that the potential, corrected by the case's DFT results, put about 0.3 eV or more under their route's top. Hops in which atoms pass from site to site in a ring round the cell were left out. Each relaxed hop was traced from end to end, in steps that move no atom by more than about 1 Å, so a short one may have no points but its ends and its top. No frequencies were calculated. Each energy is a single point on 35 k-points, with a search for lower electronic states, extrapolated from a smearing of 0.15 eV. There the program solves a few k-points and interpolates to the rest, and the search's trials take a coarser mesh. The other methods are such single points on r²SCAN's deciding structures, on 35 k-points, scaled to their own volume of Cu: PBEsol (480 eV, lengths × 0.9964) and RPBE (480 eV, lengths × 1.0269). Lengths, charges and moments are r²SCAN's. A route is a chain of hops that carries Cl on without end, at least partly along the named direction, and its migration barrier is its highest point over that defect's lowest form. A guest and its vacancy or extra atom travel together, within about half the cell's width, so routes on which they part are left out. Each activation energy counts from the lowest state in its own cell, so where the interface binds the mover it can have a higher one than the crystal and still carry more. An activation energy adds the cost of forming that defect from the lowest state of Cl in the same cell, with the host's atoms taken from or given to the perfect crystal.", "known_errors": "In random cases without a gap, a second search, twice as hard and on another potential, changed the easiest direction's value by 0.03 eV on average (2% of the mean value), and by over 0.1 eV in 4 of 32, and the other direction's by 0.02 eV on average (1% of the mean value), and by over 0.1 eV in 3 of 32. In tests, mostly of metals' grain boundaries, a new search in a cell of about twice the area changed the easiest direction's value by 0.15 eV on average (8% of the mean value), and by over 0.1 eV in 7 of 12, and the other direction's by 0.13 eV on average (6% of the mean value), and by over 0.1 eV in 3 of 11. One ordered boundary or interface at 0 K isn't a real one, which is more disordered and has many routes.", "lab_check": "This sort missed its lab check, of activation energies along wires' interfaces. Differences between liners or caps were off by 0.39 eV, or 128% of their measured size. Real liners and caps are often amorphous, and ours are crystals.", "clean_interface": {"method": "r²SCAN", "surface_cells_of_wire_and_partner": [4, 3], "angle_between_their_shortest_lattice_vectors_deg": 30.0, "wire_strain_percent": 0, "partner_principal_strains_percent": [-2.4, -2.4], "wire_thickness_A": 14.7, "partner_thickness_A": 9.6, "wire_atoms_in_a_full_layer": 12, "wire_atoms_added_at_the_interface": 0, "wires_outer_layers": [{"atoms": 12, "spacing_from_the_partners_first_layer_A": 2.27}], "pairs_across_the_interface": {"Cu-N": {"shortest_A": 3.52}, "Cu-Ti": {"shortest_A": 2.5, "within_3.5_A": {"pairs_per_nm2": 54.2, "mean_A": 2.87}}}, "work_of_separation_J_m2": 3.65, "work_of_parting_one_layer_within_the_wire_J_m2": 3.0, "found_by": "learned potentials' searches over translations and the number of the wire's atoms, with the lowest forms relaxed in r²SCAN. The orientation and termination were chosen, and the interface was kept sharp."}, "doubts": ["Some of these results are doubtful; see the notes after them."], "in_the_perfect_crystal": [{"defect": "Cl on a site", "searched": {"PET-MAD": {"starts": 5, "forms": 1}, "r²SCAN": {"forms": 1}}, "forms": [{"form": "A", "Cl": {"neighbours_A": {"Cu": [2.6, 2.6, 2.61, 2.61, 2.61, 2.61, 2.61, 2.62, 2.62, 2.62, 2.62, 2.62]}, "next_atom_beyond_those_A": 3.58, "Voronoi_volume_A3": 12.6, "from_the_nearest_Cu_site_A": 0.01, "Bader_charge_e": -0.61}, "over_the_lowest_form_eV": {"r²SCAN": 0.0}}], "lowest_form_over_the_lowest_state_of_Cl_here_eV": {"r²SCAN": 0.0, "PBEsol": 0.0, "RPBE": 0.0}}, {"defect": "Cl in place of Cu, with one Cu vacancy", "searched": {"PET-MAD": {"starts": 20, "forms": 5, "paths": 17}, "r²SCAN": {"forms": 2, "paths": 1, "further_tops_looked_at": 3}}, "forms": [{"form": "A", "Cl": {"neighbours_A": {"Cu": [2.33, 2.33, 2.33, 2.33]}, "next_atom_beyond_those_A": 2.82, "Voronoi_volume_A3": 15.1, "from_the_nearest_Cu_site_A": 1.17, "Bader_charge_e": -0.59}, "emptiest_Cu_site_before_it_was_emptied": {"neighbours_A": {"Cu": [2.53, 2.53, 2.53, 2.53, 2.53, 2.53, 2.53, 2.53, 2.53, 2.53, 2.53, 2.53]}, "next_atom_beyond_those_A": 3.58, "Voronoi_volume_A3": 11.4}, "nearest_atom_to_that_site_now_A": 1.36, "Cl_to_that_A": 1.36, "over_the_lowest_form_eV": {"r²SCAN": 0.0}}, {"form": "B", "Cl": {"neighbours_A": {"Cu": [2.58, 2.58, 2.59, 2.59, 2.6, 2.6, 2.61, 2.62, 2.63, 2.63, 2.67, 2.68]}, "next_atom_beyond_those_A": 3.56, "Voronoi_volume_A3": 12.6, "from_the_nearest_Cu_site_A": 0.04, "Bader_charge_e": -0.61}, "emptiest_Cu_site_before_it_was_emptied": {"neighbours_A": {"Cu": [2.53, 2.53, 2.53, 2.53, 2.53, 2.53, 2.53, 2.53, 2.53, 2.53, 2.53, 2.53]}, "next_atom_beyond_those_A": 3.58, "Voronoi_volume_A3": 11.4}, "nearest_atom_to_that_site_now_A": 2.43, "Cl_to_that_A": 4.42, "over_the_lowest_form_eV": {"r²SCAN": 0.86}}], "lowest_form_over_the_lowest_state_of_Cl_here_eV": {"r²SCAN": 0.28, "PBEsol": 0.48, "RPBE": 0.24}, "main_hops": [{"hop": 1, "between_forms": ["A", "B"], "atoms_that_move_A": [["Cu", 2.44], ["Cl", 1.21]], "Cl_at_the_top": {"neighbours_A": {"Cu": [2.37, 2.4, 2.42, 2.52, 2.59, 2.71, 2.75, 2.82, 2.86, 2.86, 2.94]}, "next_atom_beyond_those_A": 3.04, "Voronoi_volume_A3": 13.3, "Bader_charge_e": -0.6}, "top_over_its_two_ends_eV": {"r²SCAN": [1.16, 0.3]}, "top_over_the_lowest_form_eV": {"r²SCAN": 1.16}}], "lowest_route_in_any_direction": {"hops_in_a_repeat": 7, "repeat_A": 2.53, "highest_hop": 1, "migration_barrier_eV": {"r²SCAN": 1.16, "PBEsol": 1.12, "RPBE": 1.01}}}, {"defect": "Cl as an interstitial, or on a site beside an interstitial Cu atom", "not_calculated": "The learned potential put this defect's forms, and any routes that it found, over 1 eV above another's."}], "at_the_interface": [{"defect": "Cl on a site", "searched": {"PET-MAD": {"starts": 20, "forms": 4}, "r²SCAN": {"forms": 2}}, "forms": [{"form": "A", "Cl": {"height_A": -0.6, "neighbours_A": {"Cu": [2.24, 2.55, 2.61], "Ti": [2.31, 2.51, 2.51]}, "next_atom_beyond_those_A": 2.88, "Voronoi_volume_A3": 13.6, "from_the_nearest_Cu_site_A": 0.73}, "over_the_lowest_form_eV": {"r²SCAN": 0.0}}], "lowest_form_over_the_lowest_state_of_Cl_here_eV": {"PBEsol": 0.0}}, {"defect": "Cl in place of Cu, with one Cu vacancy", "searched": {"PET-MAD": {"starts": 96, "forms": 53, "paths": 225}, "r²SCAN": {"forms": 11, "paths": 13, "further_tops_looked_at": 11}}, "forms": [{"form": "A", "Cl": {"height_A": -0.62, "neighbours_A": {"Ti": [2.39, 2.42, 2.53], "Cu": [2.41, 2.62, 2.67]}, "next_atom_beyond_those_A": 3.1, "Voronoi_volume_A3": 16.1, "from_the_nearest_Cu_site_A": 1.48, "Bader_charge_e": -0.82}, "emptiest_Cu_site_before_it_was_emptied": {"height_A": -1.16, "neighbours_A": {"Cu": [2.4, 2.49, 2.53, 2.53, 2.54, 2.54, 2.54, 2.59, 2.66], "Ti": [2.5]}, "next_atom_beyond_those_A": 3.12, "Voronoi_volume_A3": 12.5}, "nearest_atom_to_that_site_now_A": 1.51, "Cl_to_that_A": 1.51, "host_atoms_well_off_their_sites": 1, "over_the_lowest_form_eV": {"r²SCAN": 0.0}}, {"form": "B", "Cl": {"height_A": -0.62, "neighbours_A": {"Cu": [2.35, 2.61, 2.81], "Ti": [2.38, 2.42, 2.56]}, "next_atom_beyond_those_A": 3.12, "Voronoi_volume_A3": 16.0, "from_the_nearest_Cu_site_A": 1.46, "Bader_charge_e": -0.81}, "emptiest_Cu_site_before_it_was_emptied": {"height_A": -1.16, "neighbours_A": {"Cu": [2.4, 2.49, 2.53, 2.53, 2.54, 2.54, 2.54, 2.59, 2.66], "Ti": [2.5]}, "next_atom_beyond_those_A": 3.12, "Voronoi_volume_A3": 12.5}, "nearest_atom_to_that_site_now_A": 1.5, "Cl_to_that_A": 1.5, "over_the_lowest_form_eV": {"r²SCAN": 0.04}}, {"form": "C", "Cl": {"height_A": -0.63, "neighbours_A": {"Ti": [2.43, 2.44, 2.45], "Cu": [2.49, 2.51, 2.73], "N": [2.94]}, "next_atom_beyond_those_A": 3.19, "Voronoi_volume_A3": 16.0, "from_the_nearest_Cu_site_A": 0.94, "Bader_charge_e": -0.78}, "emptiest_Cu_site_before_it_was_emptied": {"height_A": -1.06, "neighbours_A": {"Cu": [2.4, 2.4, 2.4, 2.6, 2.6, 2.6, 2.66, 2.66, 2.66], "Ti": [2.75, 2.75, 2.75]}, "next_atom_beyond_those_A": 3.63, "Voronoi_volume_A3": 12.3}, "nearest_atom_to_that_site_now_A": 1.68, "Cl_to_that_A": 1.68, "over_the_lowest_form_eV": {"r²SCAN": 0.05}}, {"form": "D", "Cl": {"height_A": -0.62, "neighbours_A": {"Cu": [2.23, 2.58, 2.58], "Ti": [2.31, 2.51, 2.52]}, "next_atom_beyond_those_A": 2.88, "Voronoi_volume_A3": 13.6, "from_the_nearest_Cu_site_A": 0.71}, "emptiest_Cu_site_before_it_was_emptied": {"height_A": -3.22, "neighbours_A": {"Cu": [2.49, 2.5, 2.51, 2.51, 2.52, 2.53, 2.54, 2.54, 2.54, 2.56, 2.59, 2.6]}, "next_atom_beyond_those_A": 3.46, "Voronoi_volume_A3": 11.5}, "nearest_atom_to_that_site_now_A": 2.28, "Cl_to_that_A": 3.99, "over_the_lowest_form_eV": {"r²SCAN": 1.4}}], "lowest_form_over_the_lowest_state_of_Cl_here_eV": {"r²SCAN": 0.0, "PBEsol": 0.06, "RPBE": 0.0}, "main_hops": [{"hop": 1, "between_forms": ["D", "one that isn't listed"], "atoms_that_move_A": [["Cu", 2.17]], "Cu_at_the_top": {"height_A": -1.81, "neighbours_A": {"Cu": [2.31, 2.39, 2.44, 2.49, 2.49], "Cl": [2.54]}, "next_atom_beyond_those_A": 2.88, "Voronoi_volume_A3": 14.6, "Bader_charge_e": 0.05}, "top_over_the_lowest_form_eV": {"r²SCAN": 1.47}}, {"hop": 2, "between_forms": ["C", "one that isn't listed"], "atoms_that_move_A": [["Cu", 2.52], ["Cu", 2.04]], "Cu_at_the_top": {"height_A": -2.01, "neighbours_A": {"Cu": [2.33, 2.34, 2.36, 2.42, 2.44, 2.54, 2.7, 2.8, 2.9]}, "next_atom_beyond_those_A": 3.1, "Voronoi_volume_A3": 13.6, "Bader_charge_e": 0.01}, "top_over_the_lowest_form_eV": {"r²SCAN": 1.48}}, {"hop": 3, "between_forms": ["B", "D"], "atoms_that_move_A": [["Cu", 2.8], ["Cl", 1.59]], "Cl_at_the_top": {"height_A": -0.61, "neighbours_A": {"Cu": [2.28, 2.29, 2.73, 2.82], "Ti": [2.33, 2.48, 2.56]}, "next_atom_beyond_those_A": 2.93, "Voronoi_volume_A3": 13.8}, "top_over_its_two_ends_eV": {"r²SCAN": [1.51, 0.16]}, "top_over_the_lowest_form_eV": {"r²SCAN": 1.55}}, {"hop": 4, "between_forms": ["A", "one that isn't listed"], "atoms_that_move_A": [["Cu", 3.09]], "Cu_at_the_top": {"height_A": -2.07, "neighbours_A": {"Cl": [2.16], "Cu": [2.22, 2.42, 2.56, 2.59, 2.63, 2.7]}, "next_atom_beyond_those_A": 3.08, "Voronoi_volume_A3": 14.2, "Bader_charge_e": 0.17}, "top_over_the_lowest_form_eV": {"r²SCAN": 1.56}}], "lowest_route_along_[-101]": {"hops_in_a_repeat": 14, "repeat_A": {"[-101]": 5.06, "[1-21]": 0.0}, "highest_hop": 4, "migration_barrier_eV": {"r²SCAN": 1.56, "PBEsol": 1.53, "RPBE": 1.33}}, "lowest_route_along_[1-21]": {"hops_in_a_repeat": 14, "repeat_A": {"[-101]": 2.53, "[1-21]": 4.38}, "highest_hop": 4, "migration_barrier_eV": {"r²SCAN": 1.56, "PBEsol": 1.53, "RPBE": 1.33}}}, {"defect": "Cl as an interstitial, or on a site beside an interstitial Cu atom", "searched": {"PET-MAD": {"starts": 121, "forms": 28, "paths": 296}, "r²SCAN": {"forms": 1, "paths": 1, "further_tops_looked_at": 12}}, "forms": [{"form": "A", "Cl": {"height_A": -0.39, "neighbours_A": {"Cu": [2.16, 2.16, 2.16], "Ti": [2.35, 2.35, 2.36]}, "next_atom_beyond_those_A": 2.95, "Voronoi_volume_A3": 11.2, "from_the_nearest_Cu_site_A": 1.65, "Bader_charge_e": -0.91}, "over_the_lowest_form_eV": {"r²SCAN": 0.0}}], "main_hops": [{"hop": 1, "between_forms": ["A", "A"], "atoms_that_move_A": [["Cl", 5.05]], "Cl_at_the_top": {"height_A": -0.51, "neighbours_A": {"Cu": [2.14, 2.16, 2.25], "Ti": [2.29, 2.3]}, "next_atom_beyond_those_A": 2.61, "Voronoi_volume_A3": 11.4}, "top": "A saddle that converged only to 0.13 eV/Å.", "top_over_its_two_ends_eV": {"r²SCAN": [0.63, 0.63]}, "top_over_the_lowest_form_eV": {"r²SCAN": 0.63}}], "lowest_route_along_[-101]": {"hops_in_a_repeat": 1, "repeat_A": {"[-101]": 2.53, "[1-21]": 4.38}, "highest_hop": 1, "migration_barrier_eV": {"r²SCAN": 0.63, "PBEsol": 0.65, "RPBE": 0.55}}, "lowest_route_along_[1-21]": {"hops_in_a_repeat": 1, "repeat_A": {"[-101]": 2.53, "[1-21]": 4.38}, "highest_hop": 1, "migration_barrier_eV": {"r²SCAN": 0.63, "PBEsol": 0.65, "RPBE": 0.55}}}], "result": {"in the perfect crystal": {"carried_in_r²SCAN_by": "Cl in place of Cu, with one Cu vacancy", "activation_energy_eV": {"r²SCAN": 1.44, "PBEsol": 1.6, "RPBE": 1.25}}, "along [-101]": {"carried_in_r²SCAN_by": "Cl in place of Cu, with one Cu vacancy", "activation_energy_eV": {"r²SCAN": 1.56, "PBEsol": 1.59, "RPBE": 1.33}}, "along [1-21]": {"carried_in_r²SCAN_by": "Cl in place of Cu, with one Cu vacancy", "activation_energy_eV": {"r²SCAN": 1.56, "PBEsol": 1.59, "RPBE": 1.33}}, "segregation_energy_eV_negative_if_bound": {"r²SCAN": -1.2, "PBEsol": -1.09, "RPBE": -1.11}, "easiest_top_over_the_lowest_state_in_the_perfect_crystal_eV": {"r²SCAN": 0.36, "PBEsol": 0.5, "RPBE": 0.22}, "easiest_direction_less_the_perfect_crystal_eV": {"r²SCAN": 0.11, "PBEsol": -0.01, "RPBE": 0.08}, "agreement": "In r²SCAN and RPBE the activation energy is higher along the interface. In PBEsol the difference is within 0.05 eV of zero. They span 0.12 eV, or 109% of the largest.", "with_the_segregation_energy_counted": {"about": "That difference plus the segregation energy is the change in the activation energy of the flux of Cl, while it's dilute and in equilibrium with the perfect crystal. A strongly bound one soon fills its sites, and then gains less.", "easiest_direction_less_the_perfect_crystal_eV": {"r²SCAN": -1.08, "PBEsol": -1.09, "RPBE": -1.02}, "agreement": "The methods agree on the sign. In r²SCAN, PBEsol and RPBE that flux has a lower activation energy along the interface. They span 0.07 eV, or 6% of the largest."}, "log10_rates": {"about": "The common logarithm of (kT/h) exp(−E/kT), per second, with that activation energy as E. The prefactor is assumed, and entropies and correlation are left out, so it may be off by a few powers of ten.", "at_100_C": {"easiest direction": {"r²SCAN": -8.2, "PBEsol": -8.6, "RPBE": -5.1, "spread": 3.5}, "perfect crystal": {"r²SCAN": -6.6, "PBEsol": -8.7, "RPBE": -4.0, "spread": 4.7}}, "at_400_C": {"easiest direction": {"r²SCAN": 1.5, "PBEsol": 1.2, "RPBE": 3.2, "spread": 2.0}, "perfect crystal": {"r²SCAN": 2.4, "PBEsol": 1.2, "RPBE": 3.8, "spread": 2.6}}}}, "structures": {"of": "Cl in place of Cu, with one Cu vacancy, at the interface, relaxed in r²SCAN", "cell_A": [[7.5849, 4.3791, 0.0], [-7.5849, 4.3791, 0.0], [0.0, 0.0, 24.2582]], "interface_at_z_A": 12.13, "symbols": "N N N Ti Ti Ti N N N Ti Ti Ti N N N Ti Ti Ti Cu Cu Cu Cu Cu Cu Cu Cu Cu Cu Cu Cu Ti Ti Ti N N N Ti Ti Ti N N N Ti Ti Ti Ti Ti Ti N N N Ti Ti Ti N N N Ti Ti Ti Ti Ti Ti N N N Ti Ti Ti N N N Ti Ti Ti Cu Cu Cu Cu Cu Cu Cu Cu Cu Cu Cu Cu Cu Cu Cu Cu Cu Cu Cu Cu Cu Cu Cu Cu Cu Cu Cu Cu Cu Cu Cu Cu Cu Cu Cu Cu Cu Cu Cu Cu Cu Cu Cu Cu Cu Cu Cu Cu Cu Cu Cu Cu Cu Cu Cu Cu Cu Cu Cu Cu Cu Cu Cu Cu Cu Cu Cu Cu Cu Cu Cl", "lowest_form_A": [[-1.7, 2.94, 19.38], [0.83, 1.48, 19.42], [3.36, 0.02, 19.42], [2.54, 1.51, 20.56], [-2.52, 4.37, 20.56], [-0.04, 2.94, 20.56], [-4.22, 7.32, 19.38], [-1.7, 5.86, 19.42], [0.83, 4.4, 19.42], [0.01, 5.89, 20.56], [-5.05, 8.75, 20.56], [-2.57, 7.32, 20.56], [0.83, 7.32, 19.38], [3.36, 5.86, 19.42], [5.89, 4.4, 19.42], [5.06, 5.89, 20.56], [0.01, 8.75, 20.56], [2.49, 7.32, 20.56], [0.97, 2.94, 22.84], [2.03, 0.63, 22.84], [4.56, 0.86, 22.84], [-1.7, 2.94, 22.77], [-1.56, 7.32, 22.84], [-0.5, 5.01, 22.84], [2.03, 5.24, 22.84], [-4.22, 7.32, 22.77], [3.5, 7.32, 22.84], [4.56, 5.01, 22.84], [7.08, 5.24, 22.84], [0.83, 7.32, 22.77], [2.51, 1.51, 13.29], [-2.56, 4.36, 13.24], [-0.02, 2.98, 13.28], [-0.86, 1.49, 14.4], [1.65, 0.04, 14.41], [1.66, 2.96, 14.42], [3.35, 0.03, 15.64], [-1.71, 2.95, 15.65], [0.82, 1.49, 15.65], [-0.02, 0.03, 16.91], [-0.02, 2.94, 16.91], [2.51, 1.49, 16.91], [1.67, 2.94, 18.18], [-0.85, 1.48, 18.18], [1.68, 0.03, 18.18], [-0.02, 5.9, 13.24], [-5.05, 8.79, 13.28], [-2.57, 7.33, 13.24], [-3.38, 5.86, 14.41], [-0.88, 4.43, 14.42], [-0.88, 7.32, 14.42], [0.82, 4.41, 15.64], [-4.24, 7.33, 15.65], [-1.71, 5.87, 15.63], [-2.55, 4.41, 16.91], [-2.54, 7.32, 16.91], [-0.02, 5.87, 16.91], [-0.86, 7.32, 18.18], [-3.38, 5.86, 18.18], [-0.85, 4.41, 18.18], [5.02, 5.9, 13.29], [-0.04, 8.76, 13.2], [2.5, 7.32, 13.29], [1.66, 5.87, 14.42], [4.2, 4.41, 14.43], [4.18, 7.33, 14.45], [5.88, 4.41, 15.63], [0.82, 7.33, 15.64], [3.35, 5.87, 15.66], [2.51, 4.4, 16.92], [2.51, 7.33, 16.92], [5.04, 5.86, 16.92], [4.2, 7.32, 18.18], [1.67, 5.86, 18.19], [4.2, 4.4, 18.18], [2.17, 2.15, 0.65], [3.41, -0.01, 0.66], [0.85, -0.02, 0.66], [-0.37, 2.2, 0.66], [3.46, 1.42, 2.72], [2.18, 3.6, 2.72], [-0.34, 3.6, 2.72], [0.92, 1.41, 2.72], [-0.3, 0.65, 4.79], [-1.56, 2.84, 4.79], [0.96, 2.84, 4.79], [2.23, 0.65, 4.79], [1.02, -0.12, 6.84], [-0.26, 2.07, 6.86], [2.28, 2.09, 6.84], [3.54, -0.11, 6.85], [-0.23, 3.5, 8.88], [1.07, 1.31, 8.88], [3.57, 1.34, 8.91], [2.3, 3.51, 8.9], [2.7, 0.3, 11.02], [-1.53, 2.84, 11.05], [-0.36, 6.53, 0.65], [0.88, 4.36, 0.66], [-1.68, 4.35, 0.66], [-2.9, 6.58, 0.66], [0.93, 5.79, 2.72], [-0.34, 7.98, 2.72], [-2.87, 7.99, 2.73], [-1.6, 5.79, 2.71], [-2.83, 5.03, 4.78], [-4.09, 7.22, 4.78], [-1.56, 7.23, 4.79], [-0.3, 5.03, 4.78], [-1.52, 4.28, 6.84], [-2.78, 6.46, 6.84], [-0.24, 6.47, 6.82], [1.0, 4.27, 6.84], [-2.73, 7.86, 8.94], [-1.42, 5.73, 8.87], [1.04, 5.71, 8.89], [-0.19, 7.92, 8.91], [-1.24, 7.22, 11.03], [-0.12, 4.83, 10.97], [-2.57, 5.22, 10.93], [-4.06, 7.16, 11.05], [4.7, 6.53, 0.65], [5.94, 4.36, 0.66], [3.38, 4.35, 0.66], [2.16, 6.58, 0.66], [5.98, 5.79, 2.73], [4.71, 7.98, 2.72], [2.19, 7.99, 2.72], [3.46, 5.79, 2.72], [2.23, 5.03, 4.78], [0.97, 7.22, 4.78], [3.5, 7.22, 4.78], [4.76, 5.04, 4.8], [3.54, 4.27, 6.85], [2.28, 6.45, 6.84], [4.8, 6.47, 6.86], [6.06, 4.28, 6.88], [2.33, 7.86, 8.91], [3.61, 5.68, 8.9], [6.09, 5.71, 8.96], [4.84, 7.92, 8.96], [3.72, 6.95, 11.06], [4.9, 4.8, 11.03], [2.31, 4.95, 10.9], [1.15, 7.08, 11.04], [0.71, 1.55, 11.51]], "top_of_the_easiest_route_A": [[-1.7, 2.94, 19.38], [0.83, 1.48, 19.42], [3.36, 0.02, 19.42], [2.54, 1.51, 20.56], [-2.52, 4.37, 20.56], [-0.04, 2.94, 20.56], [-4.22, 7.32, 19.38], [-1.7, 5.86, 19.42], [0.83, 4.4, 19.42], [0.01, 5.89, 20.56], [-5.05, 8.75, 20.56], [-2.57, 7.32, 20.56], [0.83, 7.32, 19.38], [3.36, 5.86, 19.42], [5.89, 4.4, 19.42], [5.06, 5.89, 20.56], [0.01, 8.75, 20.56], [2.49, 7.32, 20.56], [0.97, 2.94, 22.84], [2.03, 0.63, 22.84], [4.56, 0.86, 22.84], [-1.7, 2.94, 22.77], [-1.56, 7.32, 22.84], [-0.5, 5.01, 22.84], [2.03, 5.24, 22.84], [-4.22, 7.32, 22.77], [3.5, 7.32, 22.84], [4.56, 5.01, 22.84], [7.08, 5.24, 22.84], [0.83, 7.32, 22.77], [2.55, 1.52, 13.32], [-2.54, 4.37, 13.25], [-0.04, 3.01, 13.32], [-0.84, 1.5, 14.4], [1.66, 0.05, 14.42], [1.68, 2.97, 14.43], [3.36, 0.04, 15.65], [-1.7, 2.96, 15.66], [0.83, 1.5, 15.65], [-0.01, 0.03, 16.91], [-0.01, 2.95, 16.92], [2.52, 1.49, 16.92], [1.67, 2.94, 18.19], [-0.85, 1.48, 18.19], [1.68, 0.03, 18.18], [-0.01, 5.91, 13.25], [-5.02, 8.82, 13.28], [-2.55, 7.34, 13.24], [-3.36, 5.87, 14.42], [-0.87, 4.45, 14.44], [-0.86, 7.35, 14.4], [0.84, 4.42, 15.65], [-4.22, 7.34, 15.65], [-1.7, 5.88, 15.64], [-2.54, 4.42, 16.92], [-2.53, 7.34, 16.91], [-0.01, 5.88, 16.91], [-0.86, 7.33, 18.18], [-3.38, 5.86, 18.19], [-0.85, 4.41, 18.18], [5.04, 5.91, 13.3], [-0.0, 8.8, 13.14], [2.51, 7.34, 13.3], [1.67, 5.88, 14.42], [4.22, 4.42, 14.43], [4.2, 7.34, 14.45], [5.9, 4.42, 15.62], [0.83, 7.35, 15.63], [3.36, 5.88, 15.66], [2.52, 4.41, 16.92], [2.51, 7.33, 16.92], [5.05, 5.87, 16.92], [4.2, 7.32, 18.19], [1.68, 5.86, 18.19], [4.21, 4.41, 18.18], [2.12, 2.13, 0.65], [3.37, -0.04, 0.66], [0.81, -0.05, 0.65], [-0.41, 2.17, 0.66], [3.38, 1.37, 2.72], [2.11, 3.55, 2.72], [-0.42, 3.54, 2.71], [0.85, 1.36, 2.72], [-0.41, 0.58, 4.78], [-1.67, 2.76, 4.77], [0.86, 2.76, 4.79], [2.13, 0.58, 4.8], [0.87, -0.17, 6.86], [-0.38, 1.97, 6.86], [2.13, 1.98, 6.88], [3.4, -0.19, 6.87], [-0.38, 3.36, 8.88], [0.28, 0.46, 10.06], [3.4, 1.24, 8.92], [2.15, 3.41, 8.89], [2.7, 0.16, 11.08], [-1.61, 2.77, 11.04], [-0.4, 6.51, 0.64], [0.84, 4.34, 0.66], [-1.72, 4.32, 0.65], [-2.94, 6.56, 0.66], [0.85, 5.75, 2.71], [-0.42, 7.93, 2.71], [-2.95, 7.94, 2.71], [-1.68, 5.74, 2.69], [-2.93, 4.96, 4.77], [-4.2, 7.15, 4.78], [-1.68, 7.15, 4.75], [-0.41, 4.94, 4.73], [-1.66, 4.15, 6.82], [-2.92, 6.37, 6.84], [-0.4, 6.32, 6.72], [0.87, 4.16, 6.84], [-2.91, 7.76, 8.92], [-1.6, 5.55, 8.83], [0.89, 5.57, 8.87], [-0.44, 7.63, 8.68], [-1.25, 7.19, 10.97], [-0.25, 4.8, 10.98], [-2.65, 5.23, 10.93], [-4.07, 7.17, 11.05], [4.66, 6.5, 0.65], [5.9, 4.34, 0.65], [3.34, 4.33, 0.65], [2.12, 6.56, 0.66], [5.91, 5.74, 2.71], [4.64, 7.92, 2.72], [2.11, 7.94, 2.72], [3.37, 5.74, 2.71], [2.12, 4.97, 4.78], [0.86, 7.16, 4.76], [3.38, 7.16, 4.78], [4.64, 4.97, 4.77], [3.39, 4.18, 6.84], [2.12, 6.39, 6.84], [4.65, 6.38, 6.84], [5.9, 4.19, 6.8], [2.13, 7.81, 8.92], [3.43, 5.6, 8.88], [5.9, 5.62, 8.88], [4.66, 7.82, 8.98], [3.65, 6.79, 11.08], [4.95, 4.76, 11.03], [2.19, 4.87, 10.87], [1.12, 7.02, 11.06], [0.94, 1.88, 11.55]]}, "notes_on_the_results": {"doubts": ["For Cl in place of Cu, with one Cu vacancy, at the interface: in this narrow cell it can travel through its periodic image, by a closed row of displaced atoms or by leaving a part of itself behind, which is no lone defect's route. Such forms, and the hops whose proposed paths do so, were set aside. ", "For Cl as an interstitial, or on a site beside an interstitial Cu atom, at the interface: in this narrow cell its displaced atoms can form a row that closes on its own image, which is no lone defect. Such forms were set aside, with the hops whose proposed paths pass them, though one such form lies 0.22 eV lower in r²SCAN, at the relaxations' settings. "]}, "run_times": ["search for forms and paths on the learned potential PET-MAD, 37 runs (107 to 148 atoms): 2 to 2,209 s each on 8 vCPUs (AMD EPYC, Intel Xeon).", "search for forms and paths on the learned potential PET-MAD, 4 runs (146 to 148 atoms): 983 to 2,930 s each on 16 vCPUs (AMD EPYC, Intel Xeon).", "r²SCAN relaxations of forms, paths and saddles in the DFT code, 77 runs (107 to 148 atoms): 175 to 9,959 s each on 8 vCPUs (AMD EPYC, AMD EPYC 9755, Intel Xeon).", "r²SCAN single point, with a search for lower electronic states, in the DFT code, 5 runs (146 to 147 atoms): 806 to 1,395 s each on 16 vCPUs (AMD EPYC 9755, Intel Xeon, Intel Xeon 6975P-C).", "PBEsol stresses of the perfect crystal, for its lattice, in the DFT code (1 atoms): 4 s on 16 vCPUs (AMD EPYC).", "PBEsol single point, with a search for lower electronic states, in the DFT code (147 atoms): 819 s on 16 vCPUs (Intel Xeon).", "RPBE stresses of the perfect crystal, for its lattice, in the DFT code (1 atoms): 5 s on 16 vCPUs (AMD EPYC).", "RPBE single point, with a search for lower electronic states, in the DFT code (147 atoms): 516 s on 16 vCPUs (AMD EPYC).", "r²SCAN single point, with a search for lower electronic states, in the DFT code, 11 runs (107 to 148 atoms): 36 to 64 s each on one H100.", "PBEsol single point, with a search for lower electronic states, in the DFT code, 10 runs (107 to 148 atoms): 25 to 34 s each on one H100.", "RPBE single point, with a search for lower electronic states, in the DFT code, 10 runs (107 to 148 atoms): 23 to 34 s each on one H100.", "r²SCAN single point, with a search for lower electronic states, in the DFT code (147 atoms): 46 s on one H200.", "PBEsol single point, with a search for lower electronic states, in the DFT code (147 atoms): 26 s on one H200.", "RPBE single point, with a search for lower electronic states, in the DFT code (147 atoms): 28 s on one H200."]}